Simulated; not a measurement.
{"formula": "CrSO4·5H2O", "space_group": "P-1", "property": "dielectric response", "method": {"name": "r²SCAN+U+rVV10 (U = 1 eV on Cr) finite displacements for the vibrations and the Born charges, by forces and Berry phases, and HSE06 perturbation theory for the electronic permittivity, at 0 K, in its magnetic order", "program": "dft", "known_error": "In our tests of this method on magnetic insulators in which HSE06 gave a value, most of them with a U, the electronic permittivity was typically 5% from the measured one (12 crystals, whose mean errors reached 10%), and the static one typically 7% (15, many measured at room temperature, whose mean errors reached 21%), but no tested crystal was molecular or hydrogen-bonded or was made of layers or chains."}, "notes": ["Perturbation theory here doesn't take r²SCAN with spin, so the electronic permittivity is HSE06's, on the same structure.", "Harmonic stretches of bonds to H lie several per cent above the real ones.", "Any group that turns in the real crystal, and would add to the static permittivity, is held here in one orientation.", "The indices and the reflectance, at normal incidence, hold well below the gap and above the vibrations, and the polarisability is by Clausius and Mossotti's relation. A single permittivity is a mean over directions, and the single index and the reflectance follow from the mean electronic permittivity. The principal indices are listed lowest first, and the birefringence is their spread.", "Tensors have x along a and y in the plane of a and b, and a Born tensor is that of the atom at its site's listed position, with a row for each direction of the field. An element's sites are numbered in the structure's order.", "The listed frequencies are harmonic, at Γ and transverse, with each degenerate set given once. Stability away from Γ wasn't calculated.", "The remaining notes are on the crystal's structure and ground state.", "In our tests on oxides, the gap in r²SCAN with a U missed measured ones by 0.5 eV on average, and was about as often too wide as too narrow.", "r²SCAN+U+rVV10 can choose the wrong magnetic order, or give one to a crystal that really has none."], "caution": "The crystal's structure or ground state is in some doubt; see the notes after the results.", "structure": {"cell": {"a": 6.025, "b": 6.084, "c": 10.613, "alpha": 77.09, "beta": 82.73, "gamma": 72.21}, "sites": [["Cr", "1a", 0, 0, 0], ["Cr", "1g", 0, 0.5, 0.5], ["H", "2i", 0.0968, 0.1746, 0.7076], ["H", "2i", 0.117, 0.3173, 0.1008], ["H", "2i", 0.1608, 0.6291, 0.8777], ["H", "2i", 0.2285, 0.7966, 0.5145], ["H", "2i", 0.2484, 0.6147, 0.6481], ["H", "2i", 0.2905, 0.9039, 0.3051], ["H", "2i", 0.3264, 0.1016, 0.3668], ["H", "2i", 0.3419, 0.1599, 0.6286], ["H", "2i", 0.3528, 0.1791, 0.8707], ["H", "2i", 0.4368, 0.895, 0.8898], ["S", "2i", 0.3777, 0.5123, 0.2152], ["O", "2i", 0.0175, 0.7351, 0.9102], ["O", "2i", 0.146, 0.6983, 0.5776], ["O", "2i", 0.1713, 0.1988, 0.621], ["O", "2i", 0.2048, 0.7479, 0.1895], ["O", "2i", 0.305, 0.0342, 0.9], ["O", "2i", 0.3371, 0.3909, 0.3494], ["O", "2i", 0.3641, 0.3702, 0.1216], ["O", "2i", 0.3631, 0.9302, 0.3754], ["O", "2i", 0.3834, 0.4547, 0.7989]], "relaxed_in": "r²SCAN+U+rVV10 (U = 1 eV on Cr)", "starting_structure": "a calculated one from the Materials Project"}, "values": {"static_permittivity": 5.8, "electronic_permittivity": 2.34, "ionic_permittivity": 3.46, "refractive_index": 1.53, "principal_refractive_indices": [1.514, 1.532, 1.541], "birefringence": 0.026, "reflectance_below_the_gap": 0.044, "electronic_polarisability_Å3_per_formula_unit": 13.3, "static_permittivity_tensor": [[5.54, -0.3, 0.18], [-0.3, 5.67, -0.64], [0.18, -0.64, 6.18]], "electronic_permittivity_tensor": [[2.36, 0, -0.02], [0, 2.35, 0], [-0.02, 0, 2.3]], "born_charges_e": [{"site": "Cr1", "mean": 2.12, "tensor": [[2.07, 0.02, -0.01], [-0.01, 2.13, -0.04], [-0.06, 0.15, 2.17]]}, {"site": "Cr2", "mean": 2.03, "tensor": [[2.08, 0.03, 0.17], [0.05, 1.89, 0.04], [-0.05, 0.11, 2.11]]}, {"site": "H1", "mean": 0.54, "tensor": [[0.62, -0.07, -0.2], [-0.11, 0.41, 0.07], [-0.2, 0.05, 0.6]]}, {"site": "H2", "mean": 0.71, "tensor": [[1.33, 0.27, 0.15], [0.45, 0.39, -0.02], [0.34, 0.01, 0.4]]}, {"site": "H3", "mean": 0.68, "tensor": [[0.78, -0.53, -0.33], [-0.47, 0.69, 0.23], [-0.3, 0.23, 0.56]]}, {"site": "H4", "mean": 0.63, "tensor": [[0.51, 0.18, -0.4], [0.16, 0.54, -0.26], [-0.33, -0.25, 0.85]]}, {"site": "H5", "mean": 0.57, "tensor": [[0.53, -0.19, 0.43], [-0.09, 0.36, -0.1], [0.29, -0.18, 0.82]]}, {"site": "H6", "mean": 0.52, "tensor": [[0.46, 0.2, 0.13], [0.26, 0.58, 0.29], [0.13, 0.25, 0.52]]}, {"site": "H7", "mean": 0.62, "tensor": [[0.38, 0.19, -0.07], [0.21, 1.17, -0.05], [-0.12, -0.21, 0.33]]}, {"site": "H8", "mean": 0.68, "tensor": [[1.26, -0.26, 0.03], [-0.35, 0.46, 0.02], [0.08, 0.01, 0.31]]}, {"site": "H9", "mean": 0.67, "tensor": [[0.54, 0.56, -0.18], [0.36, 0.94, -0.28], [-0.1, -0.33, 0.53]]}, {"site": "H10", "mean": 0.67, "tensor": [[0.4, -0.36, 0], [-0.39, 1.22, 0.11], [-0.05, 0.25, 0.39]]}, {"site": "S", "mean": 3.52, "tensor": [[3.56, 0.16, -0.17], [0.05, 3.57, 0.15], [-0.03, -0.07, 3.44]]}, {"site": "O1", "mean": -1.2, "tensor": [[-1.41, 0.02, 0.02], [-0.09, -1.26, -0.26], [-0.09, -0.3, -0.92]]}, {"site": "O2", "mean": -1.05, "tensor": [[-1.05, -0.25, -0.15], [-0.25, -0.93, 0.04], [-0.07, 0.1, -1.18]]}, {"site": "O3", "mean": -1.05, "tensor": [[-1.28, 0.25, -0.01], [0.33, -0.96, 0.11], [0, 0.18, -0.93]]}, {"site": "O4", "mean": -1.52, "tensor": [[-1.31, 0.5, -0.16], [0.54, -2.05, 0.21], [-0.16, 0.14, -1.2]]}, {"site": "O5", "mean": -1.18, "tensor": [[-1.18, -0.09, 0.24], [0.05, -1.38, 0.12], [0.27, 0.07, -0.99]]}, {"site": "O6", "mean": -1.52, "tensor": [[-1.12, -0.06, 0.44], [-0.14, -1.36, 0.34], [0.45, 0.37, -2.08]]}, {"site": "O7", "mean": -1.55, "tensor": [[-1.36, -0.27, -0.25], [-0.34, -1.86, -0.69], [-0.35, -0.65, -1.41]]}, {"site": "O8", "mean": -1.13, "tensor": [[-1.19, -0.15, 0.15], [-0.15, -1.25, -0.05], [0.1, 0.06, -0.95]]}, {"site": "O9", "mean": -1.68, "tensor": [[-2.54, -0.13, 0.23], [-0.02, -1.28, 0.02], [0.21, 0.15, -1.22]]}], "infrared_active_frequencies_cm-1": [58, 70, 80, 100, 112, 126, 141, 144, 153, 159, 169, 179, 197, 199, 218, 230, 251, 259, 278, 285, 433, 451, 474, 476, 484, 503, 519, 534, 551, 573, 584, 600, 615, 636, 644, 682, 711, 746, 761, 771, 824, 863, 924, 964, 974, 1056, 1100, 1107, 1611, 1633, 1637, 1658, 1687, 3183, 3277, 3316, 3327, 3352, 3377, 3434, 3520, 3552, 3645], "permittivity_that_each_adds": [0.01, 0.18, 0.07, 0.02, 0.14, 0.15, 0.39, 0.05, 0.04, 0.38, 0.01, 0.2, 0.14, 0.01, 0.01, 0.13, 0.19, 0.11, 0.09, 0.02, 0.0, 0.02, 0.06, 0.02, 0.03, 0.06, 0.02, 0.06, 0.03, 0.06, 0.01, 0.08, 0.04, 0.05, 0.01, 0.02, 0.05, 0.03, 0.05, 0.01, 0.01, 0.01, 0.02, 0.03, 0.01, 0.08, 0.06, 0.06, 0.01, 0.0, 0.0, 0.0, 0.0, 0.02, 0.02, 0.02, 0.01, 0.03, 0.01, 0.01, 0.01, 0.0, 0.0], "other_optical_frequencies_cm-1": [65, 82, 86, 102, 108, 113, 129, 140, 154, 170, 179, 197, 212, 230, 250, 266, 281, 380, 395, 423, 449, 453, 466, 519, 542, 553, 591, 600, 618, 632, 661, 672, 698, 720, 735, 752, 784, 814, 874, 905, 959, 973, 1054, 1104, 1152, 1620, 1636, 1644, 1650, 1686, 3180, 3274, 3310, 3327, 3355, 3394, 3435, 3518, 3556, 3654], "highest_polar_longitudinal_frequency_cm-1": 3659}, "ground_state": {"method": "r²SCAN+U+rVV10", "program": "dft", "energy_above_hull_meV_per_atom": 45, "magnetic_order": "ferromagnetic", "kind_of_order_is_decided_in_this_method": false}, "notes_on_the_results": {"notes": ["Of the 3.46 that the ions add to the mean permittivity, 0.39 comes from the vibration at 141 cm⁻¹ (kinetic energy 47% Cr and 44% O) and 0.38 from that at 159 cm⁻¹ (52% Cr and 37% O). The lowest vibration that adds 0.1 or more is at 70 cm⁻¹ (80% O and 15% Cr), and adds 0.18. The polar vibrations' mean frequency, weighted by what each adds and taken over inverse squares, is 162 cm⁻¹.", "The lowest optical vibration's kinetic energy is 65% O and 30% Cr, and the highest one's 94% H.", "The structure's symmetry forbids piezoelectricity.", "For comparison, the crystal was relaxed again and calculated wholly in PBEsol, with a U of 2.8 eV on Cr, without dispersion forces. Its volume there is 3.3% larger. Its gap on the k-mesh is then 2.77 eV. That gives a mean electronic permittivity of 2.49 and a static one of 6.05, with the lowest vibration at 55 cm⁻¹. That relaxation, and any run in PBEsol with phonons or Berry phases, count in this record's times, but not in its values.", "The remaining notes are on the crystal's structure and ground state.", "The magnetic order is undecided, since the lowest states are too close to rank with confidence."]}, "run_times": {"this_property": ["r²SCAN+U+rVV10 finite-difference Γ-point phonons with their ground state (42 atoms, 48 k-points, spin-polarised): 67 min on 16 vCPUs (Intel Xeon).", "r²SCAN+U+rVV10 single point with Berry-phase polarisation, 127 runs (42 atoms, 75 k-points, spin-polarised): 24 to 82 s each on 16 vCPUs, summing to 1.8 h.", "HSE06 single point (42 atoms, 18 k-points, spin-polarised): 7.7 min on 16 vCPUs (Intel Xeon).", "HSE06 DFPT permittivity and Born charges with their ground state (42 atoms, 18 k-points, further k-points of its own for the field's response, spin-polarised): 12 min on 32 vCPUs (Intel Xeon).", "PBEsol+U single point, 2 runs (42 atoms, 32 k-points, spin-polarised): 13 to 14 s each on 16 vCPUs (Intel Xeon).", "PBEsol+U search for the lowest filling of the orbitals (42 atoms, 8 k-points, spin-polarised, light settings): 72 s on 4 vCPUs (Intel Xeon).", "PBEsol+U relaxation, 2 runs (42 atoms, spin-polarised): 34 s (120 k-points, 2 steps) and 59 s (32 k-points, 11 steps) on 16 vCPUs (Intel Xeon).", "PBEsol+U single point with band energies, 2 runs (42 atoms, 120 k-points, spin-polarised): 35 s (bands at 47 k-points) and 1.8 min (bands at 107 k-points) on 16 vCPUs (Intel Xeon).", "PBEsol+U DFPT Γ-point phonons, permittivity and Born charges with their ground state (42 atoms, 50 k-points, further k-points of its own for the field's response, spin-polarised): 4.4 min on 16 vCPUs (Intel Xeon).", "Together these used 57 vCPU-hours."]}}